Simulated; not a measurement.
{"formula": "Fe3Zn4", "space_group": "P6_3/m", "property": "electric field gradients and quadrupole couplings", "method": {"name": "r²SCAN", "program": "dft", "known_error": "In our tests on 74 crystals, none a known magnet or with a U, 83 quadrupole couplings lay typically 10% from the measured ones, but small ones can be far off, and in four salts with nearly degenerate d orbitals Fe's Mössbauer splittings were mostly 1.6 to 3 times too large."}, "notes": ["The gradients are for atoms at rest. Vzz is the tensor's principal value of largest size. A coupling is the size of eQVzz/h, for the isotope's tabulated quadrupole moment Q (Stone, IAEA, INDC(NDS)-0833, 2021). A site's number counts its element's sites in the structure's order.", "The gradients are those of the magnetic state, whose order, uneven filling of the orbitals or slight distortion can give a site a gradient or an asymmetry that the structure's symmetry forbids. Where it makes a site's atoms differ, the largest is given. An NQR line leaves out the hyperfine field of that order, which would split it.", "The remaining notes are on the crystal's structure and ground state.", "r²SCAN puts the magnetic metals Cr, Fe and Co too low in energy beside many of their compounds, so one that has been made can seem unstable, most of all where that element is among its competing phases.", "r²SCAN can give a metal moments that are too large, or that the real one lacks, and can choose the wrong order."], "caution": "Some of these results are doubtful; see the notes after them.", "structure": {"cell": {"a": 6.943, "c": 4.289}, "sites": [["Fe", "6h", 0.4849, 0.1018, 0.25], ["Zn", "2c", "1/3", "2/3", 0.25], ["Zn", "6h", 0.0519, 0.8063, 0.25]], "relaxed_in": "r²SCAN", "starting_structure": "a calculated one from the Open Quantum Materials Database"}, "values": {"sites": {"Fe": {"Vzz_1e21_V_per_m2": 1.24, "asymmetry": 0.68}, "Zn1": {"Vzz_1e21_V_per_m2": -3.52, "asymmetry": 0.0, "Vzz_axis": "along c", "isotope": "67Zn", "quadrupole_coupling_size_MHz": 10.4, "highest_NQR_line_MHz": 3.12}, "Zn2": {"Vzz_1e21_V_per_m2": -2.45, "asymmetry": 0.4, "Vzz_axis": "at right angles to c", "isotope": "67Zn", "quadrupole_coupling_size_MHz": 7.23, "highest_NQR_line_MHz": 2.11}}}, "ground_state": {"method": "r²SCAN", "program": "dft", "energy_above_hull_meV_per_atom": 33, "magnetic_order": "ferromagnetic"}, "notes_on_the_results": {"notes": ["At Fe, a coarser mesh of k-points may change the gradient by up to a quarter, or by 0.04 × 10²¹ V/m² where it is small."]}, "run_times": {"this_property": ["r²SCAN single point with electric field gradients, 2 runs (14 atoms, spin-polarised): 25 s (588 k-points) and 42 s (1,215 k-points) on 16 vCPUs (AMD EPYC)."]}}